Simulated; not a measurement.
{"formula": "ScZr2Ni4Si4", "space_group": "Immm", "property": "optical response and colour of a metal", "method": {"name": "r²SCAN", "program": "dft", "known_error": "In our tests on 21 metals, its reflectance near 633 nm missed the measured one by 4 percentage points in the median, but by 19 to 28 in copper, TiN and AuAl₂, and in an earlier test by 38 in VN."}, "notes": ["The spectrum is that of independent particles, without local fields or spin–orbit coupling. The free electrons' damping isn't calculated, but taken as 0.1 eV. The transitions between bands are smeared by 0.1 eV, and their lifetimes, which would smooth peaks and dips, are left out.", "A reflectance is a flat surface's at normal incidence, and the colour is that of its mirror reflection in daylight. They and ε are means over polarisations. The film is free-standing and has that mean ε, and the sunlight is AM1.5G. The sphere is far smaller than the wavelength, and a value for a range is a mean over photon energy.", "The lowest plasmon is taken as the first energy at which ε₁ rises through zero with an ε₂ under 2, or under 5 if that zero is sharp. The strongest peak of energy loss can lie far higher. Over 8 eV ε₁ often grazes zero, so the plasmon can be many eV wide, and another zero could have counted. Its energy hasn't been tested against measurement."], "values": {"unscreened_plasma_energy_of_free_electrons_eV": 2.36, "least_unscreened_plasma_energy_over_polarisations_eV": 1.68, "polarisation_of_plasmon_and_onset": "along b", "lowest_plasmon_eV": 18.06, "interband_onset_eV": null, "reflectance_percent": {"450 nm": 49, "550 nm": 47, "633 nm": 51, "650 nm": 51}, "permittivity_at_633_nm": {"ε1": 5.4, "ε2": 21}, "interband_ε2": {"0.5 eV": 33, "0.75 eV": 26, "1 eV": 22, "1.25 eV": 24, "1.5 eV": 26, "2 eV": 20, "3 eV": 15, "5 eV": 11}, "colour_CIELAB": {"L*": 75, "a*": 2, "b*": 0, "C*": 2}, "sunlight_absorbed_by_an_opaque_piece_percent": 49, "daylight_through_a_10_nm_film_percent": 24, "width_of_hyperbolic_range_eV": 0.0, "absorption_of_a_small_sphere_in_water_um2_per_um3": {"400 to 700 nm": 13, "700 to 1350 nm": 4.1}, "mean_interband_ε2_from_800_to_2500_nm": 25}, "structure": {"cell": {"a": 3.857, "b": 6.379, "c": 12.7}, "sites": [["Sc", "2a", 0, 0, 0], ["Zr", "4j", 0.5, 0, 0.3733], ["Ni", "8l", 0, 0.301, 0.3232], ["Si", "4h", 0, 0.193, 0.5], ["Si", "4i", 0, 0, 0.2146]], "relaxed_in": "r²SCAN", "starting_structure": "a calculated one from the Open Quantum Materials Database"}, "ground_state": {"method": "r²SCAN", "program": "dft", "energy_above_hull_meV_per_atom": 11, "magnetic_order": "none"}, "notes_on_the_results": {"notes": ["The free electrons' plasma energy is 2.36 eV (2.6 along a, 2.7 along b and 1.7 along c). The plasmon is given for light polarised along b, where the crystal conducts best. That polarisation's ε₁ first rises through zero at 0.49 eV, but with an ε₂ of 27 that is too damped to count as a plasmon. The lowest zero that is sharp, or has little loss, is the plasmon at 18.06 eV.", "For light polarised along b, the ε₂ of the transitions between bands is already over 1 at 0.3 eV, the lowest energy that is looked at, so no onset is given. A clear window, in which it stays under 1 just above the plasmon, is looked for only where the plasmon lies under 5 eV.", "At 633 nm, depending on the polarisation, it reflects 51% along a, 48% along b and 52% along c, a contrast of 4 points.", "The absorption of a small sphere of it in water has no strong, clear peak between 0.5 and 5 eV, but rises to 40 μm² per μm³ by 5 eV. The sphere's plasmon needs ε₁ near −3.5 and a small ε₂.", "From 5.09 eV to 5.71 eV, ε₁ is negative for one polarisation and positive for another, and that is the widest of several such stretches. But to count as hyperbolic it has to be larger in size than ε₂ in both, and no such range is 0.05 eV wide. Within that stretch it comes nearest at 5.32 eV, where ε is 1.0 + 10i along a, 1.5 + 11i along b and −1.3 + 9.7i along c."]}, "run_times": {"this_property": ["r²SCAN single point with independent-particle optics (11 atoms, 432 k-points, 146 bands, k·p interpolation between the k-points): 2.4 min on 4 vCPUs (AMD EPYC)."]}}